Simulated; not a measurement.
{"formula": "ZrB12", "space_group": "Fm-3m", "property": "relaxed structure and ground state", "method": {"name": "rVV10", "program": "VASP 6.6.1", "in_general": "The crystal is relaxed with density functional theory in VASP, a plane-wave PAW code, using rVV10, a nonlocal van der Waals functional, with spin. DFT starts from a learned potential's guess (PET-MAD or PET-OMat) where that lies near the starting structure, and from the starting structure too where the guess goes far. A few collinear magnetic orders are tried wherever a moment survives, and the relaxation keeps the starting symmetry unless such an order lowers it. All this is at 0 K, for perfectly ordered crystals, without zero-point energy, spin–orbit coupling or a Hubbard U. VASP gives the energies, forces and stresses, and our own optimiser moves the atoms and the cell, with the stress corrected for the finite cutoff."}, "values": {"volume_Å3_per_atom": 7.83, "density_g_per_cm3": 3.6, "formation_energy_eV_per_atom": -0.2, "band_gap_eV": 0.0, "magnetic_order": "none"}, "structure": {"cell": {"a": 7.412}, "sites": [["Zr", "4a", 0, 0, 0], ["B", "48i", 0.5, 0.1696, 0.1696]], "relaxed_in": "rVV10", "starting_structure": "a measured one from the Crystallography Open Database", "before_relaxation": {"space_group": "Fm-3m", "cell": {"a": 7.408}, "sites": [["Zr", "4a", 0, 0, 0], ["B", "48i", 0.5, 0.1698, 0.1698]]}}, "measured": ["Measured at 293 K: a = 7.408 Å (Zeitschrift für Kristallographie - New Crystal Structures 217, 301, 2002; COD 8100741). The relaxed volume is 0.2% larger. In the measured cell, the relaxed fractional coordinates put every atom within 0.01 Å of its measured place."], "notes_on_the_results": {"notes": ["Relaxed ZrB₁₂: space group Fm-3m, 13 atoms in the primitive cell, 7.83 Å³ per atom, 3.60 g/cm³", "Neighbours: Zr has 24 B at 2.75 Å. B has 5 B (1 at 1.68 and 4 at 1.78 Å) and 2 Zr at 2.75 Å.", "Formation energy: −0.200 eV per atom, from hcp Zr (space group P6_3/mmc) and α-rhombohedral B (space group R-3m).", "Magnetism: no moments survive from a start with parallel spins.", "Band gap (rVV10): none, so it is a metal. The density of states at the Fermi level, averaged over about 0.1 eV, is 0.10 per eV per atom."]}, "run_times": {"this_calculation": ["VASP, rVV10 single point, 2 runs (13 atoms): 26 s (4×4×4 k-mesh, spin-polarised, light settings) and 27 s (432 k-points) on 16 vCPUs.", "The learned potential PET-OMat, finite-difference Hessian to precondition DFT's relaxation (13 atoms): 10 s on 4 vCPUs (AMD EPYC).", "VASP, rVV10 relaxation (13 atoms, 6×6×6 k-mesh, 4 steps): 74 s on 16 vCPUs (Intel Xeon).", "VASP, rVV10 single point with band energies (13 atoms, 432 k-points, bands at 45 k-points): 38 s on 16 vCPUs (AMD EPYC).", "Together these used 45 vCPU-minutes."]}}